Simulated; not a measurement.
{"formula": "Ti5Al2Sn", "space_group": "I4/mmm", "property": "electric field gradients and quadrupole couplings", "method": {"name": "r²SCAN", "program": "dft", "known_error": "In our tests on 74 crystals, none a known magnet or with a U, 83 quadrupole couplings lay typically 10% from the measured ones, but small ones can be far off, and in four salts with nearly degenerate d orbitals Fe's Mössbauer splittings were mostly 1.6 to 3 times too large."}, "notes": ["The gradients are for atoms at rest. Vzz is the tensor's principal value of largest size. A coupling is the size of eQVzz/h, for the isotope's tabulated quadrupole moment Q (Stone, IAEA, INDC(NDS)-0833, 2021). A site's number counts its element's sites in the structure's order.", "Spin–orbit coupling is left out, which can move the gradients at and beside Sn. In our tests it moved some heavy elements' by next to nothing, and Bi's in Bi₂Se₃ by over half.", "The gradients are those of the magnetic state, whose order, uneven filling of the orbitals or slight distortion can give a site a gradient or an asymmetry that the structure's symmetry forbids. Where it makes a site's atoms differ, the largest is given. An NQR line leaves out the hyperfine field of that order, which would split it."], "caution": "Some of these results are doubtful; see the notes after them.", "values": {"sites": {"Ti1": {"Vzz_1e21_V_per_m2": -6.96, "asymmetry": 0.0, "isotope": "49Ti", "quadrupole_coupling_size_MHz": 41.6, "highest_NQR_line_MHz": 8.91}, "Ti2": {"Vzz_1e21_V_per_m2": -3.66, "asymmetry": 0.36, "isotope": "49Ti", "quadrupole_coupling_size_MHz": 21.8, "highest_NQR_line_MHz": 4.62}, "Al": {"Vzz_1e21_V_per_m2": -2.11, "asymmetry": 0.0, "Vzz_axis": "along c", "isotope": "27Al", "quadrupole_coupling_size_MHz": 7.48, "highest_NQR_line_MHz": 2.24}, "Sn": {"Vzz_1e21_V_per_m2": 1.03, "asymmetry": 0.0}}}, "structure": {"cell": {"a": 4.05, "c": 16.57}, "sites": [["Ti", "2a", 0, 0, 0], ["Ti", "8g", 0, 0.5, 0.1311], ["Al", "4e", 0, 0, 0.2489], ["Sn", "2b", 0, 0, 0.5]], "relaxed_in": "r²SCAN", "starting_structure": "a calculated one from the Alexandria database"}, "ground_state": {"method": "r²SCAN", "program": "dft", "energy_above_hull_meV_per_atom": 12, "magnetic_order": "antiferromagnetic", "kind_of_order_is_decided_in_this_method": false}, "notes_on_the_results": {"notes": ["By Löwdin's projections, Al's p orbital along the axis of Vzz holds 1.02 electrons, and the two across it 0.79 each on average. These counts move charge from anions to cations, so they compare only between sites with like neighbours, and to about 0.03 electron. In our tests such counts followed large changes of a gradient, but not always those of about 10%.", "At Ti1, Ti2 and Sn, a coarser mesh of k-points may change the gradient by up to a quarter, or by 0.04 × 10²¹ V/m² where it is small.", "The remaining notes are on the crystal's structure and ground state.", "The magnetic order is undecided, since the lowest states are too close to rank with confidence. DFT often gives a metal weak moments that the real one lacks, so this one's may not be real."]}, "run_times": {"this_property": ["r²SCAN single point with electric field gradients, 2 runs (8 atoms, spin-polarised): 60 s (1,600 k-points) and 1.9 min (3,087 k-points) on 16 vCPUs (AMD EPYC).", "r²SCAN single point (8 atoms, 784 k-points, spin-polarised): 41 s on 16 vCPUs (AMD EPYC).", "Together these used 58 vCPU-minutes."]}}